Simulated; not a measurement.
{"formula": "C17H16ClCuN3O2", "space_group": "P2_1", "property": "refractive index and optical absorption", "method": {"name": "r²SCAN+rVV10 by independent particles, moved to HSE06's gap, without excitons, local fields, phonons or spin–orbit coupling", "program": "dft", "known_error": "We have no test on magnets, and in our tests on 54 other crystals with direct gaps over 1.2 eV, it missed the refractive index measured below the gap by 3% on average."}, "notes": ["In a magnet one shift for all transitions is crude, and those within an ion's own shell, which colour many such crystals, are missing. Local fields would lower the index and the absorption most for light polarised perpendicular to its chains.", "The onsets share the error of HSE06's gap. In our tests on nine magnetic oxides of copper, HSE06's gap was always wider than the measured one, by 1.4 eV on average.", "Coordinates of k are in the reciprocal axes of the conventional cell.", "The remaining notes are on the crystal's structure and ground state.", "r²SCAN binds monovalent Cu in oxides too weakly against divalent Cu and the metal, by about 0.1 eV for each Cu atom in our test against measurement. So it makes Cu₂O unstable against CuO and Cu, though the real one is stable. r²SCAN binds monovalent Cu in halides too weakly against divalent Cu and the metal, by 0.3 to 0.5 eV for each Cu atom in our tests against measurement. So it makes the real CuCl, CuBr and CuI unstable, and halides with less Cu too stable.", "Without a U, the gap in r²SCAN+rVV10 of a compound with moments on an open d shell can be several times too narrow.", "r²SCAN+rVV10 can choose the wrong magnetic order, or give one to a crystal that really has none."], "caution": "The crystal's structure or ground state is in some doubt; see the notes after the results.", "values": {"refractive_index_at_long_wavelengths": 1.74, "electronic_permittivity": 3.04, "refractive_index_at_589_nm": 1.78, "refractive_index_at_589_nm_by_polarisation": {"along b": 1.62, "at 33° from a": 1.82, "at 33° from c": 1.91}, "birefringence_at_long_wavelengths": 0.259, "birefringence_at_589_nm": 0.291, "abbe_number": 23, "onset_of_direct_absorption_at_1_per_μm_eV": 2.95, "onset_above_band_gap_eV": 0.01, "onset_of_direct_absorption_at_10_per_μm_eV": 4.54, "direct_absorption_at_589_nm_per_μm": 0, "efficiency_of_an_ideal_solar_cell_0.5_μm_thick_by_direct_absorption_percent": 2.1}, "structure": {"cell": {"a": 8.939, "b": 7.414, "c": 12.096, "beta": 90.13}, "sites": [["N", "2a", 0.127, 0, 0.1959], ["N", "2a", 0.2138, 0.9443, 0.4025], ["N", "2a", 0.2794, 0.3732, 0.4392], ["H", "2a", 0.054, 0.5281, 0.9072], ["H", "2a", 0.0523, 0.4701, 0.2828], ["H", "2a", 0.0979, 0.1775, 0.9412], ["H", "2a", 0.1244, 0.5989, 0.1017], ["H", "2a", 0.1874, 0.0695, 0.4315], ["H", "2a", 0.1859, 0.3442, 0.4841], ["H", "2a", 0.2619, 0.0397, 0.6135], ["H", "2a", 0.272, 0.824, 0.6696], ["H", "2a", 0.3009, 0.7066, 0.4685], ["H", "2a", 0.366, 0.2308, 0.9735], ["H", "2a", 0.3813, 0.8236, 0.308], ["H", "2a", 0.3874, 0.6404, 0.0505], ["H", "2a", 0.426, 0.046, 0.3502], ["H", "2a", 0.408, 0.0601, 0.8176], ["H", "2a", 0.4395, 0.2985, 0.5603], ["H", "2a", 0.4819, 0.1276, 0.1526], ["Cu", "2a", 0.0211, 0.8891, 0.3207], ["C", "2a", 0.0651, 0.0531, 0.1003], ["C", "2a", 0.0816, 0.7421, 0.5275], ["C", "2a", 0.1485, 0.1343, 0.0181], ["C", "2a", 0.169, 0.4905, 0.2618], ["C", "2a", 0.2106, 0.5614, 0.1603], ["C", "2a", 0.2348, 0.8217, 0.4973], ["C", "2a", 0.2739, 0.026, 0.2135], ["C", "2a", 0.2841, 0.4441, 0.3346], ["C", "2a", 0.3003, 0.1628, 0.0361], ["C", "2a", 0.309, 0.9049, 0.599], ["C", "2a", 0.3351, 0.9586, 0.3214], ["C", "2a", 0.3643, 0.1069, 0.1347], ["C", "2a", 0.3614, 0.5852, 0.1313], ["C", "2a", 0.4232, 0.354, 0.4787], ["C", "2a", 0.4372, 0.4692, 0.3075], ["C", "2a", 0.4755, 0.5396, 0.2038], ["C", "2a", 0.4758, 0.9104, 0.5995], ["O", "2a", 0.0215, 0.2481, 0.5476], ["O", "2a", 0.0619, 0.6733, 0.6189], ["Cl", "2a", 0.2013, 0.3292, 0.7566]], "relaxed_in": "r²SCAN+rVV10", "starting_structure": "a measured one from the Crystallography Open Database"}, "ground_state": {"method": "r²SCAN+rVV10", "program": "dft", "energy_above_hull_meV_per_atom": 193, "magnetic_order": "ferromagnetic", "kind_of_order_is_decided_in_this_method": false}, "notes_on_the_results": {"notes": ["Every transition is moved up by 1.40 eV, which makes the least direct gap 2.94 eV, as in HSE06. That is also its band gap.", "The transition across r²SCAN+rVV10's least direct gap, at the zone-boundary point k = (0.5, 0, 0), is forbidden or nearly so: its Kane energy 2|p|²/m is under 0.01 eV. The first transition at that point whose mean Kane energy is 1 eV or more lies 2.27 eV higher.", "Some polarisation reaches 1 per μm at 2.94 eV, and each has done so by 3.64 eV. But they don't all reach it at once until 4.00 eV.", "Up to 10 eV, the mean ε₂, smoothed by 0.1 eV, has peaks of 2.8 at 5.2 eV, 4.7 at 6.0 eV, 3.4 at 6.8 eV and 1.4 at 8.9 eV.", "Sunlight (AM1.5G) offers 2.2 mA/cm² above the band gap of 2.94 eV, of which a film 500 nm thick on a mirror, with no reflection at its front, absorbs 0.9. With only the radiative loss of a perfect absorber with that gap, a film's efficiency would be 2.1%.", "The remaining notes are on the crystal's structure and ground state.", "The magnetic order is undecided, since the lowest states are too close to rank with confidence."]}, "run_times": {"this_property": ["HSE06 single point with band energies (80 atoms, 12 k-points, bands at 7 k-points, spin-polarised): 2.5 min on 32 vCPUs (AMD EPYC).", "r²SCAN+rVV10 single point with independent-particle optics (80 atoms, 48 k-points, 331 bands, k·p interpolation between the k-points, spin-polarised): 3.2 min on 16 vCPUs (AMD EPYC).", "r²SCAN+rVV10 single point with independent-particle optics (80 atoms, 48 k-points, 1 k-point for the optics, 104 empty bands, spin-polarised): 3.2 min on 16 vCPUs (AMD EPYC).", "Together these used 3.0 vCPU-hours."]}}